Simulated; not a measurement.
{"formula": "SrScPt", "space_group": "P4/nmm", "property": "electric field gradients and quadrupole couplings", "method": {"name": "r²SCAN", "program": "dft", "known_error": "These runs use's own PAW data, which differ from the ground state's."}, "notes": ["The gradients are for atoms at rest. Vzz is the tensor's principal value of largest size. A coupling is the size of eQVzz/h, for the isotope's tabulated quadrupole moment Q (Stone, IAEA, INDC(NDS)-0833, 2021).", "Spin–orbit coupling is left out, which can move the gradients at and beside Pt. In our tests it moved some heavy elements' by next to nothing, and Bi's in Bi₂Se₃ by over half.", "We haven't compared a gradient at Pt with measurement, so the known error doesn't cover it."], "caution": "Some of these results are doubtful; see the notes after them.", "values": {"sites": {"Sr": {"Vzz_1e21_V_per_m2": -0.97, "asymmetry": 0.0, "isotope": "87Sr", "quadrupole_coupling_size_MHz": 7.15, "highest_NQR_line_MHz": 1.19}, "Sc": {"Vzz_1e21_V_per_m2": 2.11, "asymmetry": 0.0, "isotope": "45Sc", "quadrupole_coupling_size_MHz": 11.2, "highest_NQR_line_MHz": 2.4}, "Pt": {"Vzz_1e21_V_per_m2": -19.2, "asymmetry": 0.0, "Vzz_axis": "along c"}}}, "structure": {"origin_choice": 2, "cell": {"a": 4.532, "c": 7.922}, "sites": [["Sr", "2c", 0.25, 0.25, 0.3546], ["Sc", "2a", 0.75, 0.25, 0], ["Pt", "2c", 0.25, 0.25, 0.8107]], "relaxed_in": "r²SCAN", "starting_structure": "a calculated one from the Open Quantum Materials Database"}, "ground_state": {"method": "r²SCAN", "program": "dft", "energy_above_hull_meV_per_atom": 5, "magnetic_order": "none"}, "notes_on_the_results": {"notes": ["By Löwdin's projections in the DFT code, Pt's d orbitals hold 9.06 electrons, and dxy + dx²−y² − (dxz + dyz)/2 − dz² is −0.02, with z along the axis of Vzz. These counts move charge from anions to cations, so they compare only between sites with like neighbours, and to about 0.03 electron. A positive imbalance makes Vzz more positive, but uneven p orbitals, which aren't counted, often outweigh it.", "The gradient at Pt is what is left of large parts that cancel.", "At Sr and Sc, a coarser mesh of k-points may change the gradient by up to a quarter, or by 0.04 × 10²¹ V/m² where it is small."]}, "run_times": {"this_property": ["r²SCAN single point with electric field gradients (6 atoms, 2,268 k-points): 73 s on 4 vCPUs (Intel Xeon).", "r²SCAN single point with electric field gradients on a coarser k-mesh as a check (6 atoms, 1,152 k-points): 30 s on 4 vCPUs (Intel Xeon).", "r²SCAN single point (6 atoms, 512 k-points): 15 s on 4 vCPUs (AMD EPYC).", "Together these used 7.9 vCPU-minutes."]}}